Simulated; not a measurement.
{"step": "CH2CH* → CH2* + CH*", "face": "θ-CuAl₂(001)", "about": "Part of a network of reactions for the thermal atomic layer deposition of CuAl2 on itself. The slab was cut from the crystal at rev-vdW-DF2's lattice (a = 6.044, c = 4.870 Å), and is 7.1 Å thick, with its lowest 55% of atoms held and Al outermost. In rev-vdW-DF2 it had the lowest surface energy of 29 endings of 9 low-index faces that aren't polar, each in its smallest cell, at chemical potentials midway between those of the film's equilibria with its two neighbouring solids. In rev-vdW-DF2's tests of this slab with Cl, CO and an adatom, a finer k-mesh than the energies' moved an energy of adsorption by up to 0.07 eV (5.8%), a wider cell (where the site was the same) by 0.02 eV (1.8%), and more held layers by 0.10 eV (8.0%), where the percentages are of those energies' mean size. The film is taken to be this form of the crystal, though it may grow in another, or be amorphous.", "method": "Plane-wave PAW DFT in our DFT code. rev-vdW-DF2 made the structures and vibrations, from starts that learned potentials proposed, and r²SCAN+rVV10, optB88-vdW and RPBE are single points on those structures. optB88-vdW is close kin to rev-vdW-DF2, so their agreement shows little, and RPBE has no dispersion, so it binds large fragments too weakly. A star marks what is adsorbed. Each fragment is alone in its cell on a clean face, where a film that grows is crowded and rough. Energies are electronic, with no zero-point energy unless they say so. The slab is Al64Cu24, with its lowest 48 atoms held, in a cell of 1.46 nm² by 22.5 Å, with a dipole correction. Its k-mesh is 3×3 for structures and 3×3 for energies, which are extrapolated from a Gaussian smearing of 0.2 eV. Each energy had a search for lower electronic states. rev-vdW-DF2's also tested for a magnet, and the other methods have spin only where it found one. Wavenumbers are with the slab held still, so by the reduced mass the stretch of a bond to one of its atoms is too low, by up to about half where that atom is much the lighter. Reactants and products are each at their lowest found, and apart, from runs that aren't among those timed here. Atoms count as bonded within 1.22 times the sum of their covalent radii plus 0.1 Å, and hollows of different stacking aren't told apart.", "search": "The learned potential PET-MAD began 18 scans and 40 guesses with the bonds half made, and refined the lowest, which it also tried at 24 other places. Another learned potential climbed from 32 copies of the lowest tops. DFT tried 2 of the lowest paths, and a lower one may exist. Moves between sites and conformers are taken to be faster than the step. One calculator jumped between all these structures, which is the likely cause of any warning on its trajectory's energy.", "known_errors": ["Against 15 barriers of small molecules on Ru, Rh, Ir and NiAl, derived from measurements (three are those of functionals that match molecular beams, one of them RPBE), the mean absolute error was 0.41 eV (46% of the mean size) in rev-vdW-DF2, 0.50 (55%) in r²SCAN+rVV10, 0.35 (39%) in optB88-vdW and 0.16 (18%) in RPBE. On average rev-vdW-DF2 put the 7 from the gas 0.56 eV (77%) too low, the 5 splittings on the surface 0.29 eV (31%) too low and the 3 recombinations 0.28 eV (22%) too high. In rev-vdW-DF2, 29 differences between them of over 0.2 eV (0.87 on average) were 58% off, and 86% had the right sign. So rev-vdW-DF2 missed our pass mark (0.2 eV and 25%, with differences under 50% off and 85% right in sign). RPBE met it. Trends between faces are barely tested. No measured case had a halogen, a precursor or a large ligand, or was on Mo or a silicide.", "A random 162 steps were searched again on PET-MAD alone, about three times as hard and from another seed. In rev-vdW-DF2 its top was over 0.1 eV lower (about 14% of a typical barrier) in 24, and that much higher in 11. Only 10 of the lower ones were converged saddles that lead to the products, and those were at most 0.5 eV lower.", "As a test of the program alone, VASP made r²SCAN+rVV10 single points on the same structures for 1099 steps of smaller fragments without spin. Its barriers differed from our DFT code's by a mean 0.004 eV (0.6% of their mean size), and by at most 0.03."], "outcome": "The top is a saddle that was converged on DFT's forces, with a negative curvature along its mode. DFT relaxations from its two sides gave the structures before and after it. Those could stop at 0.05 eV/Å, so either may be a shelf and no true minimum.", "top_above_the_reactants_eV": {"rev-vdW-DF2": 1.6, "r²SCAN+rVV10": 1.7, "optB88-vdW": 1.56, "RPBE": 1.61, "range": "0.14 eV, 9% of their mean size (0.14 eV without RPBE)"}, "reaction_energy_eV": {"rev-vdW-DF2": -0.34, "r²SCAN+rVV10": -0.52, "optB88-vdW": -0.41, "RPBE": -0.37, "range": "0.18 eV, 44% of their mean size (0.18 eV without RPBE)", "signs": "agree"}, "rates": {"about": "By transition-state theory, at kT/h over the highest in free energy of the top and the two sides, with no tunnelling, diffusion or count of equivalent paths. Where two fragments meet, a constant is per site, and is to be multiplied by both coverages. The adsorbate's atoms vibrate harmonically on a rigid slab, with imaginary modes and those under 50 cm⁻¹ raised to that, which understates the entropy of what is loosely bound.", "°C": [200, 300, 400], "forward": {"rev-vdW-DF2_zero_point_change_to_the_top_eV": -0.1, "rev-vdW-DF2_prefactor_over_the_top_at_300_°C_per_s": "1.4e+13", "log10_rate_constant_per_s": {"rev-vdW-DF2": [-2.9, -0.1, 2.0], "r²SCAN+rVV10": [-4.0, -0.9, 1.3], "optB88-vdW": [-2.5, 0.3, 2.3], "RPBE": [-3.0, -0.1, 1.9], "range": [1.5, 1.2, 1.0], "range_without_RPBE": [1.5, 1.2, 1.0]}}, "backward": {"rev-vdW-DF2_zero_point_change_to_the_top_eV": -0.02, "rev-vdW-DF2_prefactor_over_the_top_at_300_°C_per_s": "1.1e+13", "log10_rate_constant_per_s": {"rev-vdW-DF2": [-7.4, -3.8, -1.3], "r²SCAN+rVV10": [-10.3, -6.2, -3.3], "optB88-vdW": [-7.7, -4.0, -1.4], "RPBE": [-7.8, -4.1, -1.5], "range": [2.9, 2.4, 2.0], "range_without_RPBE": [2.9, 2.4, 2.0]}}}, "in_rev-vdW-DF2": {"apart": {"CH2CH*": "C to 2 Al; C to 1 Al", "CH2*": "C to 2 Al", "CH*": "C to 3 Al"}, "along_the_path": {"before": {"eV_against_the_top_on_the_structures_mesh": -1.61, "parting_C1–C3_Å": 1.54, "bonded": "C to 2 Al; C to 1 Al"}, "top": {"eV_against_the_top_on_the_structures_mesh": 0.0, "parting_C1–C3_Å": 2.25, "bonded": "C to 3 Al; C to 2 Al"}, "after": {"eV_against_the_top_on_the_structures_mesh": -0.95, "parting_C1–C3_Å": 3.18, "bonded": "C to 3 Al; C to 2 Al"}}, "at_the_top": {"bonds_to_the_slab_Å": {"C1–Al(s)": [1.98, 2.04, 2.11], "C3–Al(s)": [2.0, 2.26]}, "own_bonds_Å": {"C1–H2": 1.1, "C3–H4": 1.1, "C3–H5": 1.11}, "bader_charge_e": -2.62, "bader_charges_e": {"C1": -1.74, "H2": 0.05, "C3": -0.97, "H4": 0.03, "H5": 0.01}, "work_function_eV": {"clean": 4.06, "with_it": 3.98}, "largest_move_of_a_slab_atom_Å": 0.55, "wavenumbers_cm-1": "427i 208 238 442 458 490 533 666 715 812 880 1323 2912 3015 3029", "structure_Å": "C1 0.00 0.00 1.29; H2 0.21 0.06 2.36; C3 -2.00 -0.90 1.79; H4 -1.40 -1.36 2.58; H5 -2.72 -0.20 2.27; Al(s) 0.66 -1.51 0.20; Al(s) 1.11 1.49 0.27; Al(s) -1.58 0.57 0.13; Al(s) -2.64 -2.12 0.33"}}, "run_times": ["a search for a fragment's poses with the learned potential PET-MAD (93 atoms): 137 s on 16 vCPUs (AMD EPYC).", "a search for a step's saddles with the learned potential PET-MAD (93 atoms): 739 s on 16 vCPUs (AMD EPYC).", "rev-vdW-DF2 search for a saddle and its ends in our DFT code, with the learned potential PET-MAD choosing the steps (93 atoms): 931 s on 16 vCPUs (AMD EPYC).", "rev-vdW-DF2 relaxation of a slab in our DFT code (88 atoms): 45 s on 16 vCPUs (AMD EPYC).", "rev-vdW-DF2 single point on a slab in our DFT code, with a search for lower electronic states, 3 runs (88 to 93 atoms): 23 to 246 s each on 16 vCPUs (AMD EPYC).", "r²SCAN+rVV10 single point on a slab in our DFT code, with a search for lower electronic states, 2 runs (88 to 93 atoms): 96 to 134 s each on 16 vCPUs (AMD EPYC).", "optB88-vdW single point on a slab in our DFT code, with a search for lower electronic states, 2 runs (88 to 93 atoms): 29 to 52 s each on 16 vCPUs (AMD EPYC).", "RPBE single point on a slab in our DFT code, with a search for lower electronic states, 2 runs (88 to 93 atoms): 28 to 35 s each on 16 vCPUs (AMD EPYC).", "searches for saddles and their ends with a learned potential, and not DFT (93 atoms): 19 s on one shared H100.", "rev-vdW-DF2 force constants of an adsorbate by finite differences in our DFT code (93 atoms): 745 s on 16 vCPUs (AMD EPYC)."]}